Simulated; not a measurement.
{"series": "Responses to fields and strains: Hf0.5Zr0.5O2 with 2n W on cation sites and n cation vacancies, in a cell of 32 formula units, stress-free", "what_changes": "the number n", "about": "These values are gathered from the members' own records, and the series may have further members that aren't given here. A pair of members is compared in the methods that have both. The methods disagree on it if two put it in opposite orders, each by more than any stated margin, and it's otherwise too close to tell if one is within that margin. Signs are counted likewise. A percentage is null where the mean size is within the margin. Agreement between methods doesn't show that they're right.", "quantities": [{"quantity": "the polar phase's mean static permittivity", "methods_and_checks": ["DFT, for one domain at 0 K, from structures that the learned potential PET-MAD proposed. Each functional has its own relaxations. Against measurements, the static permittivity of stress-free cells in r²SCAN+rVV10 had errors of −31 to +145% (8 values) in HfO2 and its alloys and −11 to +27% (6 values) in ZrO2 and its alloys."], "members": [{"member": "n = 0 (Hf16Zr16O64)", "r²SCAN+rVV10": 22.9, "r²SCAN": 23.6, "PBEsol": 24.2, "LDA": 22.7, "HSE06": 22.7}, {"member": "n = 1 (Zr15Hf14W2O64)", "r²SCAN+rVV10": 24.1, "r²SCAN": 25.7, "PBEsol": 25.2, "LDA": 23.3, "HSE06": 25.1}, {"member": "n = 2 (Zr14Hf12W4O64)", "note": "In r²SCAN+rVV10, r²SCAN, PBEsol and HSE06 the polar cell lies 25 to 29% of the way from the pure phase to the monoclinic phase, so its piezoelectric constants can be far from an undistorted one's.", "r²SCAN+rVV10": 26.2, "r²SCAN": 27.4, "PBEsol": 27.4, "LDA": 27.7, "HSE06": 27.2}], "agreement": {"margin": 0.3, "all methods": {"on_each_member's_sign": {"agree": 3, "disagree": 0}, "on_each_pair's_order": {"agree": 3, "disagree": 0}}, "r²SCAN against r²SCAN+rVV10": {"on_each_member's_sign": {"agree": 3, "disagree": 0}, "on_each_pair's_order": {"agree": 3, "disagree": 0}, "mean_difference": 1.17, "mean_absolute_difference_as_percent_of_the_mean_size": 4.8, "mean_absolute_difference_in_changes_between_members_as_percent_of_their_mean_size": 27.3}, "PBEsol against r²SCAN+rVV10": {"on_each_member's_sign": {"agree": 3, "disagree": 0}, "on_each_pair's_order": {"agree": 3, "disagree": 0}, "mean_difference": 1.2, "mean_absolute_difference_as_percent_of_the_mean_size": 4.9, "mean_absolute_difference_in_changes_between_members_as_percent_of_their_mean_size": 6.1}, "LDA against r²SCAN+rVV10": {"on_each_member's_sign": {"agree": 3, "disagree": 0}, "on_each_pair's_order": {"agree": 3, "disagree": 0}, "mean_difference": 0.167, "mean_absolute_difference_as_percent_of_the_mean_size": 3.4, "mean_absolute_difference_in_changes_between_members_as_percent_of_their_mean_size": 69.7}, "HSE06 against r²SCAN+rVV10": {"on_each_member's_sign": {"agree": 3, "disagree": 0}, "on_each_pair's_order": {"agree": 3, "disagree": 0}, "mean_difference": 0.6, "mean_absolute_difference_as_percent_of_the_mean_size": 3.0, "mean_absolute_difference_in_changes_between_members_as_percent_of_their_mean_size": 36.4}}}, {"quantity": "the polar phase's e33, in C/m²", "methods_and_checks": ["DFT, for one domain at 0 K, from structures that the learned potential PET-MAD proposed. Each functional has its own relaxations. Signs are for an axis along the polarisation, as counted from the fluorite structure. This quantity wasn't checked against measurements in HfO2 or ZrO2."], "members": [{"member": "n = 0 (Hf16Zr16O64)", "r²SCAN+rVV10": -1.52, "r²SCAN": -1.37, "PBEsol": -1.44, "LDA": -1.61, "HSE06": -1.35}, {"member": "n = 1 (Zr15Hf14W2O64)", "r²SCAN+rVV10": -1.71, "r²SCAN": -1.84, "PBEsol": -1.51, "LDA": -1.53, "HSE06": -1.88}, {"member": "n = 2 (Zr14Hf12W4O64)", "note": "In r²SCAN+rVV10, r²SCAN, PBEsol and HSE06 the polar cell lies 25 to 29% of the way from the pure phase to the monoclinic phase, so its piezoelectric constants can be far from an undistorted one's.", "r²SCAN+rVV10": -1.09, "r²SCAN": -1.16, "PBEsol": -0.94, "LDA": -2.41, "HSE06": -1.42}], "agreement": {"margin": 0.015, "all methods": {"on_each_member's_sign": {"agree": 3, "disagree": 0}, "on_each_pair's_order": {"agree": 0, "disagree": 3}}, "r²SCAN against r²SCAN+rVV10": {"on_each_member's_sign": {"agree": 3, "disagree": 0}, "on_each_pair's_order": {"agree": 3, "disagree": 0}, "mean_difference": -0.0167, "mean_absolute_difference_as_percent_of_the_mean_size": 8.1, "mean_absolute_difference_in_changes_between_members_as_percent_of_their_mean_size": 45.2}, "PBEsol against r²SCAN+rVV10": {"on_each_member's_sign": {"agree": 3, "disagree": 0}, "on_each_pair's_order": {"agree": 3, "disagree": 0}, "mean_difference": 0.143, "mean_absolute_difference_as_percent_of_the_mean_size": 10.0, "mean_absolute_difference_in_changes_between_members_as_percent_of_their_mean_size": 19.4}, "LDA against r²SCAN+rVV10": {"on_each_member's_sign": {"agree": 3, "disagree": 0}, "on_each_pair's_order": {"agree": 0, "disagree": 3}, "mean_difference": -0.41, "mean_absolute_difference_as_percent_of_the_mean_size": 36.8, "mean_absolute_difference_in_changes_between_members_as_percent_of_their_mean_size": 241.9}, "HSE06 against r²SCAN+rVV10": {"on_each_member's_sign": {"agree": 3, "disagree": 0}, "on_each_pair's_order": {"agree": 2, "disagree": 1}, "mean_difference": -0.11, "mean_absolute_difference_as_percent_of_the_mean_size": 15.5, "mean_absolute_difference_in_changes_between_members_as_percent_of_their_mean_size": 80.6}}}, {"quantity": "the polar phase's d33 with its plane clamped, in pm/V", "methods_and_checks": ["DFT, for one domain at 0 K, from structures that the learned potential PET-MAD proposed. Each functional has its own relaxations. Signs are for an axis along the polarisation, as counted from the fluorite structure. This quantity wasn't checked against measurements in HfO2 or ZrO2."], "members": [{"member": "n = 0 (Hf16Zr16O64)", "r²SCAN+rVV10": -3.88, "r²SCAN": -3.48, "PBEsol": -3.82, "LDA": -4.16, "HSE06": -3.32}, {"member": "n = 1 (Zr15Hf14W2O64)", "r²SCAN+rVV10": -5.18, "r²SCAN": -5.85, "PBEsol": -4.67, "LDA": -4.46, "HSE06": -5.95}, {"member": "n = 2 (Zr14Hf12W4O64)", "note": "In r²SCAN+rVV10, r²SCAN, PBEsol and HSE06 the polar cell lies 25 to 29% of the way from the pure phase to the monoclinic phase, so its piezoelectric constants can be far from an undistorted one's. The polar phase's softest strain has a modulus of 38 GPa in r²SCAN+rVV10, 25 GPa in r²SCAN, 36 GPa in PBEsol, 6 GPa in LDA and 11 GPa in HSE06, so the constants d that involve it are uncertain.", "r²SCAN+rVV10": -3.72, "r²SCAN": -4.25, "PBEsol": -3.31, "LDA": -16.81, "HSE06": -5.98}], "agreement": {"margin": 0.05, "all methods": {"on_each_member's_sign": {"agree": 3, "disagree": 0}, "on_each_pair's_order": {"agree": 1, "disagree": 2}}, "r²SCAN against r²SCAN+rVV10": {"on_each_member's_sign": {"agree": 3, "disagree": 0}, "on_each_pair's_order": {"agree": 2, "disagree": 1}, "mean_difference": -0.267, "mean_absolute_difference_as_percent_of_the_mean_size": 12.5, "mean_absolute_difference_in_changes_between_members_as_percent_of_their_mean_size": 73.3}, "PBEsol against r²SCAN+rVV10": {"on_each_member's_sign": {"agree": 3, "disagree": 0}, "on_each_pair's_order": {"agree": 3, "disagree": 0}, "mean_difference": 0.327, "mean_absolute_difference_as_percent_of_the_mean_size": 7.7, "mean_absolute_difference_in_changes_between_members_as_percent_of_their_mean_size": 30.8}, "LDA against r²SCAN+rVV10": {"on_each_member's_sign": {"agree": 3, "disagree": 0}, "on_each_pair's_order": {"agree": 1, "disagree": 2}, "mean_difference": -4.22, "mean_absolute_difference_as_percent_of_the_mean_size": 110.3, "mean_absolute_difference_in_changes_between_members_as_percent_of_their_mean_size": 945.9}, "HSE06 against r²SCAN+rVV10": {"on_each_member's_sign": {"agree": 3, "disagree": 0}, "on_each_pair's_order": {"agree": 1, "disagree": 1, "too_close_to_tell": 1}, "mean_difference": -0.823, "mean_absolute_difference_as_percent_of_the_mean_size": 28.1, "mean_absolute_difference_in_changes_between_members_as_percent_of_their_mean_size": 193.2}}}, {"quantity": "the tetragonal phase's mean static permittivity", "methods_and_checks": ["DFT, for one domain at 0 K, from structures that the learned potential PET-MAD proposed. Each functional has its own relaxations. Against measurements, the static permittivity of stress-free cells in r²SCAN+rVV10 had errors of −31 to +145% (8 values) in HfO2 and its alloys and −11 to +27% (6 values) in ZrO2 and its alloys."], "members": [{"member": "n = 0 (Hf16Zr16O64)", "r²SCAN+rVV10": 60.2, "r²SCAN": 77.3, "PBEsol": 63.4, "LDA": 46.2, "HSE06": 62.9}, {"member": "n = 1 (Zr15Hf14W2O64)", "note": "In every method the tetragonal cell has distorted with the cell's own period, and only 45 to 62% of the Hf and Zr that could have eight bonds keep them. That can halve its permittivity.", "r²SCAN+rVV10": 37.7, "r²SCAN": 44.9, "PBEsol": 33.3, "LDA": 36.9, "HSE06": 33.3}, {"member": "n = 2 (Zr14Hf12W4O64)", "note": "In every method the tetragonal cell has distorted with the cell's own period, and only 46 to 54% of the Hf and Zr that could have eight bonds keep them. That can halve its permittivity.", "r²SCAN+rVV10": 32.8, "r²SCAN": 31.0, "PBEsol": 30.6, "LDA": 28.6, "HSE06": 28.5}], "agreement": {"margin": 0.5, "all methods": {"on_each_member's_sign": {"agree": 3, "disagree": 0}, "on_each_pair's_order": {"agree": 3, "disagree": 0}}, "r²SCAN against r²SCAN+rVV10": {"on_each_member's_sign": {"agree": 3, "disagree": 0}, "on_each_pair's_order": {"agree": 3, "disagree": 0}, "mean_difference": 7.5, "mean_absolute_difference_as_percent_of_the_mean_size": 20.0, "mean_absolute_difference_in_changes_between_members_as_percent_of_their_mean_size": 69.0}, "PBEsol against r²SCAN+rVV10": {"on_each_member's_sign": {"agree": 3, "disagree": 0}, "on_each_pair's_order": {"agree": 3, "disagree": 0}, "mean_difference": -1.13, "mean_absolute_difference_as_percent_of_the_mean_size": 7.5, "mean_absolute_difference_in_changes_between_members_as_percent_of_their_mean_size": 27.7}, "LDA against r²SCAN+rVV10": {"on_each_member's_sign": {"agree": 3, "disagree": 0}, "on_each_pair's_order": {"agree": 3, "disagree": 0}, "mean_difference": -6.33, "mean_absolute_difference_as_percent_of_the_mean_size": 14.5, "mean_absolute_difference_in_changes_between_members_as_percent_of_their_mean_size": 48.2}, "HSE06 against r²SCAN+rVV10": {"on_each_member's_sign": {"agree": 3, "disagree": 0}, "on_each_pair's_order": {"agree": 3, "disagree": 0}, "mean_difference": -2.0, "mean_absolute_difference_as_percent_of_the_mean_size": 8.7, "mean_absolute_difference_in_changes_between_members_as_percent_of_their_mean_size": 25.9}}}, {"quantity": "the monoclinic phase's mean static permittivity", "methods_and_checks": ["DFT, for one domain at 0 K, from structures that the learned potential PET-MAD proposed. Each functional has its own relaxations. Against measurements, the static permittivity of stress-free cells in r²SCAN+rVV10 had errors of −31 to +145% (8 values) in HfO2 and its alloys and −11 to +27% (6 values) in ZrO2 and its alloys."], "members": [{"member": "n = 0 (Hf16Zr16O64)", "r²SCAN+rVV10": 18.5, "r²SCAN": 18.8, "PBEsol": 19.4, "LDA": 18.5, "HSE06": 18.1}, {"member": "n = 1 (Zr15Hf14W2O64)", "r²SCAN+rVV10": 19.6, "r²SCAN": 20.1, "PBEsol": 20.6, "LDA": 19.4, "HSE06": 19.4}, {"member": "n = 2 (Zr14Hf12W4O64)", "r²SCAN+rVV10": 19.3, "r²SCAN": 19.5, "PBEsol": 20.1, "LDA": 19.3, "HSE06": 18.7}], "agreement": {"margin": 0.2, "all methods": {"on_each_member's_sign": {"agree": 3, "disagree": 0}, "on_each_pair's_order": {"agree": 2, "disagree": 0, "too_close_to_tell": 1}}, "r²SCAN against r²SCAN+rVV10": {"on_each_member's_sign": {"agree": 3, "disagree": 0}, "on_each_pair's_order": {"agree": 3, "disagree": 0}, "mean_difference": 0.333, "mean_absolute_difference_as_percent_of_the_mean_size": 1.7, "mean_absolute_difference_in_changes_between_members_as_percent_of_their_mean_size": 27.3}, "PBEsol against r²SCAN+rVV10": {"on_each_member's_sign": {"agree": 3, "disagree": 0}, "on_each_pair's_order": {"agree": 3, "disagree": 0}, "mean_difference": 0.9, "mean_absolute_difference_as_percent_of_the_mean_size": 4.7, "mean_absolute_difference_in_changes_between_members_as_percent_of_their_mean_size": 18.2}, "LDA against r²SCAN+rVV10": {"on_each_member's_sign": {"agree": 3, "disagree": 0}, "on_each_pair's_order": {"agree": 2, "disagree": 0, "too_close_to_tell": 1}, "mean_difference": -0.0667, "mean_absolute_difference_as_percent_of_the_mean_size": 0.3, "mean_absolute_difference_in_changes_between_members_as_percent_of_their_mean_size": 18.2}, "HSE06 against r²SCAN+rVV10": {"on_each_member's_sign": {"agree": 3, "disagree": 0}, "on_each_pair's_order": {"agree": 3, "disagree": 0}, "mean_difference": -0.4, "mean_absolute_difference_as_percent_of_the_mean_size": 2.1, "mean_absolute_difference_in_changes_between_members_as_percent_of_their_mean_size": 36.4}}}]}